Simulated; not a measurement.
{"formula": "MnTi2O5", "space_group": "Cmcm", "property": "band gap and magnetic moments under pressure", "method": {"name": "r²SCAN+U (U = 1.7 eV on Mn and 1.4 eV on Ti), from cells of slightly less and more volume with the shape and atoms relaxed, at 0 K", "program": "dft", "known_error": "In our tests of r²SCAN on nine mostly stiff crystals without moments, the gap's dE/d ln V was on average 1.0 eV from the measured one and its dE/dP 7 meV per GPa, though a soft crystal's error per GPa can be many times that, and those tests say nothing of a magnet's slopes."}, "notes": ["The remaining notes are on the crystal's structure and ground state.", "In our tests on oxides of divalent Mn or Ni, the gap in r²SCAN with a U was mostly too narrow, by up to 1.8 eV.", "r²SCAN+U can choose the wrong magnetic order, or give one to a crystal that really has none."], "values": {"gap_slope_with_pressure_meV_per_GPa": -18.8, "gap_slope_with_log_volume_eV": 3.35, "least_direct_gap_slope_with_log_volume_eV": 3.33, "log_moment_slope_with_log_volume": 0.08, "hydrostatic_bulk_modulus_GPa": 178}, "structure": {"cell": {"a": 3.725, "b": 9.916, "c": 10.263}, "sites": [["Mn", "4c", 0, 0.1916, 0.25], ["Ti", "8f", 0, 0.1319, 0.5664], ["O", "4c", 0, 0.7959, 0.25], ["O", "8f", 0, 0.0456, 0.1094], ["O", "8f", 0, 0.3139, 0.0575]], "relaxed_in": "r²SCAN+U (U = 1.7 eV on Mn and 1.4 eV on Ti)", "starting_structure": "a calculated one from the Open Quantum Materials Database"}, "ground_state": {"method": "r²SCAN+U", "program": "dft", "energy_above_hull_meV_per_atom": 16, "band_gap_eV": 1.97, "magnetic_order": "antiferromagnetic"}, "notes_on_the_results": {"notes": ["With 2% less and more volume (steps of 0.02 in ln V), and the shape and atoms relaxed, in the same magnetic order, the pressure changes by +3.71 and −3.42 GPa, which is a bulk modulus of 178 GPa. Each 1% of volume changes a by 0.26%, b by 0.32% and c by 0.42%.", "The r²SCAN+U gap changes by −68 meV when squeezed and by +66 meV when stretched, so dE/d ln V is 3.35 eV and dE/dP is −18.8 meV per GPa.", "The least direct gap changes by −66 meV when squeezed and by +67 meV when stretched, so its dE/d ln V is 3.33 eV and its dE/dP is −18.7 meV per GPa.", "The integral of the spin density's size, which is 0.61 μB per atom, changes by −0.17% when squeezed and by +0.16% when stretched, so d ln m/d ln V is 0.08."]}, "run_times": {"this_property": ["r²SCAN+U relaxation in a fixed cell, 7 runs (32 atoms, 96 k-points, spin-polarised): from 36 s (2 steps) to 1.9 min (5 steps) on 16 vCPUs (AMD EPYC), summing to 7.5 min.", "r²SCAN+U single point with band energies, 3 runs (32 atoms, 96 k-points, spin-polarised): from 34 s to 38 s (both of those: bands at 36 k-points) on 16 vCPUs (AMD EPYC), summing to 1.8 min.", "Together these used 2.5 vCPU-hours."]}}